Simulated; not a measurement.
{"formula": "Te2O5", "space_group": "P2_1", "property": "elastic stiffness", "method": {"name": "r²SCAN, from the stresses under strains of about 1% with the atoms relaxed, at 0 K", "program": "dft", "known_error": "In our tests of r²SCAN on semiconductors and insulators without moments, the bulk modulus was typically 6% from the measured one (167 crystals), and the shear modulus 4%, mostly too high (57)."}, "notes": ["The constants are the independent ones, in Voigt's notation, with x along a and y in the plane of a and b.", "The first three moduli are a polycrystal's, as Hill's means of Reuss's and Voigt's bounds, and they give the sound speeds and the Debye temperature. The hydrostatic bulk modulus is a single crystal's, in the limit of zero pressure. The minimum conductivity is Cahill's estimate of what vibrations alone would carry in the same solid fully disordered, at high temperature, and isn't the crystal's.", "An elastically stable crystal can still have unstable vibrations.", "The values leave out spin–orbit coupling.", "The remaining notes are on the crystal's structure and ground state.", "The gap in r²SCAN is typically 20 to 30% too narrow, by our tests."], "caution": "Some of these results are doubtful; see the notes after them.", "values": {"bulk_modulus_GPa": 52.3, "shear_modulus_GPa": 44.8, "young_modulus_GPa": 104, "poisson_ratio": 0.17, "elastically_stable": true, "elastic_constants_GPa": {"C11": 190, "C12": 68.0, "C13": 4.5, "C22": 135, "C23": 6.0, "C33": 79.7, "C44": 30.7, "C55": 21.4, "C66": 112, "C15": -9.4, "C25": -7.8, "C35": -14.6, "C46": -13.3}, "density_g_per_cm3": 5.58, "hydrostatic_bulk_modulus_GPa": 42.2, "bulk_modulus_bounds_GPa": [42.2, 62.4], "shear_modulus_bounds_GPa": [35.0, 54.5], "universal_anisotropy_index": 3.3, "bulk_over_shear_modulus": 1.17, "young_moduli_along_x_y_z_GPa": [154, 110, 69.7], "linear_compressibilities_along_x_y_z_per_TPa": [3.52, 5.78, 14.4], "longitudinal_sound_speed_km_per_s": 4.48, "transverse_sound_speed_km_per_s": 2.83, "mean_sound_speed_km_per_s": 3.12, "debye_temperature_K": 383, "minimum_lattice_thermal_conductivity_W_per_m_K": 0.96}, "measured": ["Measured: density 5.69 g/cm³."], "structure": {"cell": {"a": 5.411, "b": 4.73, "c": 8.028, "beta": 103.82}, "sites": [["Te", "2a", 0.1379, 0, 0.3785], ["Te", "2a", 0.2562, 0.3864, 0.0106], ["O", "2a", 0.0335, 0.6474, 0.0966], ["O", "2a", 0.1222, 0.347, 0.4884], ["O", "2a", 0.1676, 0.5795, 0.7931], ["O", "2a", 0.333, 0.2075, 0.2237], ["O", "2a", 0.4694, 0.1466, 0.9084]], "relaxed_in": "r²SCAN", "starting_structure": "a measured one from the Crystallography Open Database"}, "ground_state": {"method": "r²SCAN", "program": "dft", "energy_above_hull_meV_per_atom": 0, "magnetic_order": "none"}, "notes_on_the_results": {"notes": ["The crystal is so anisotropic that its polycrystal's moduli are only a rough guide."]}, "run_times": {"this_property": ["r²SCAN relaxation in a fixed cell for the elastic constants, 9 runs (14 atoms, 90 k-points): from 23 s (3 steps) to 1.7 min (8 steps) on 16 vCPUs, summing to 8.7 min."]}}